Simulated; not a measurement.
{"formula": "Be4Si2O7(OH)2", "space_group": "Cmc2_1", "property": "relaxed structure and ground state", "method": {"name": "vdW-DF2", "program": "VASP 6.6.1", "in_general": "The crystal is relaxed with density functional theory in VASP, a plane-wave PAW code, using vdW-DF2, a nonlocal van der Waals functional, with spin. DFT starts from a learned potential's guess (PET-MAD or PET-OMat) where that lies near the starting structure, and from the starting structure too where the guess goes far. A few collinear magnetic orders are tried wherever a moment survives, and the relaxation keeps the starting symmetry unless such an order lowers it. All this is at 0 K, for perfectly ordered crystals, without zero-point energy, spin–orbit coupling or a Hubbard U. VASP gives the energies, forces and stresses, and our own optimiser moves the atoms and the cell, with the stress corrected for the finite cutoff."}, "values": {"volume_Å3_per_atom": 9.38, "density_g_per_cm3": 2.48, "formation_energy_eV_per_atom": -2.695, "band_gap_eV": 5.61, "least_direct_gap_eV": 5.76, "magnetic_order": "none"}, "structure": {"cell": {"a": 8.841, "b": 15.506, "c": 4.652}, "sites": [["Be", "8b", 0.1732, 0.0525, 0], ["Be", "8b", 0.1743, 0.2798, 0.4957], ["H", "4a", 0, 0.1328, 0.8004], ["H", "4a", 0, 0.2002, 0.2878], ["Si", "8b", 0.1751, 0.3858, 0.9968], ["O", "4a", 0, 0.0877, 0.946], ["O", "4a", 0, 0.2445, 0.4366], ["O", "4a", 0, 0.4154, 0.9368], ["O", "8b", 0.208, 0.2912, 0.8437], ["O", "8b", 0.2106, 0.0426, 0.3485], ["O", "8b", 0.2111, 0.3753, 0.3429]], "relaxed_in": "vdW-DF2", "starting_structure": "a measured one from the Crystallography Open Database", "before_relaxation": {"space_group": "Cmc2_1", "cell": {"a": 8.713, "b": 15.268, "c": 4.568}, "sites": [["Be", "8b", 0.1726, 0.0525, 0], ["Be", "8b", 0.1736, 0.2798, 0.4947], ["H", "4a", 0, 0.1325, 0.7968], ["H", "4a", 0, 0.2006, 0.2641], ["Si", "8b", 0.1749, 0.3859, 0.9978], ["O", "4a", 0, 0.0876, 0.9416], ["O", "4a", 0, 0.2447, 0.4315], ["O", "4a", 0, 0.4153, 0.9354], ["O", "8b", 0.2062, 0.2909, 0.845], ["O", "8b", 0.2095, 0.043, 0.3503], ["O", "8b", 0.2101, 0.3757, 0.3438]]}}, "measured": ["Measured at an unlisted temperature: a = 8.713 Å, b = 15.268 Å and c = 4.568 Å (Downs and Ross, American Mineralogist 72, 979, 1987; COD 9001104). The relaxed volume is 5.0% larger. In the measured cell, the relaxed fractional coordinates put every atom but H within 0.03 Å of its measured place, and every H within 0.11 Å. A measured place of H is often rough, above all where it was found with X-rays, which hardly see H and put it too near the atom that it is bonded to."], "notes_on_the_results": {"notes": ["Relaxed Be₄Si₂O₇(OH)₂: space group Cmc2_1, 34 atoms in the primitive cell, 9.38 Å³ per atom, 2.48 g/cm³", "Neighbours: Be1 and Be2 have 4 O at 1.64 to 1.68 Å [BeO₄ tetrahedron, angles 106 to 114°]. H1 and H2 have 1 O at 0.97 Å, and face 1 O at 2.36 to 2.42 Å (O–H···O 177 to 180°). Si has 4 O (1 at 1.64, 2 at 1.65 and 1 at 1.66 Å) [SiO₄ tetrahedron]. O1 and O2 have 1 H at 0.97 Å and 2 Be at 1.64 to 1.66 Å (Be–O–Be 137°). O3 has 2 Si at 1.64 Å (142° apart). O4, O5 and O6 have 2 Be at 1.66 to 1.68 Å and 1 Si at 1.65 to 1.66 Å. The shortest Be–Be distance is 2.84 Å, Be–Si 2.84 Å and Si–Si 3.10 Å.", "Formation energy: −2.695 eV per atom, from hcp Be (space group P6_3/mmc), H₂ molecules, Si (space group Fd-3m) and O₂ molecules.", "Magnetism: no moments survive from a start with parallel spins.", "Band gap (vdW-DF2): 5.61 eV, indirect, from a point near k = (0.51, 0.14, 0.39) to Γ. The least direct gap is 5.76 eV, at Γ. Here k is in the reciprocal axes of the conventional cell."]}, "run_times": {"this_calculation": ["The learned potential PET-MAD, first guess at the structure, which DFT may not use (34 atoms): 13 s on 4 vCPUs (AMD EPYC).", "VASP, vdW-DF2 single point, 2 runs (34 atoms): 61 s (16 k-points, spin-polarised, light settings) and 2.2 min (64 k-points) on 32 vCPUs (AMD EPYC).", "The learned potential PET-OMat, finite-difference Hessian to precondition DFT's relaxation (34 atoms): 16 s on 4 vCPUs (AMD EPYC).", "VASP, vdW-DF2 relaxation (34 atoms, 16 k-points, 4 steps): 2.8 min on 32 vCPUs (Intel Xeon).", "VASP, vdW-DF2 single point with band energies (34 atoms, 32 k-points, bands at 77 k-points): 4.0 min on 32 vCPUs (Intel Xeon).", "Together these used 5.4 vCPU-hours."]}}